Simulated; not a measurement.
{"formula": "PbO", "space_group": "P4/nmm", "property": "dielectric response", "method": {"name": "r²SCAN perturbation theory for the field, and r²SCAN+rVV10 finite displacements for the vibrations, at 0 K", "program": "dft", "known_error": "In our tests of r²SCAN on salts of Pb or Bi, without spin–orbit coupling, the static permittivity was typically 17% from the measured one and up to 68% (12 crystals), and no electronic permittivity under 10 was compared with a measurement."}, "notes": ["The indices and the reflectance, at normal incidence, hold well below the gap and above the vibrations, and the polarisability is by Clausius and Mossotti's relation. A single permittivity is a mean over directions, and the single index and the reflectance follow from the mean electronic permittivity. The principal indices are listed lowest first, and the birefringence is their spread.", "Tensors have x along a and y in the plane of a and b, and a Born tensor is that of the atom at its site's listed position, with a row for each direction of the field.", "The listed frequencies are harmonic, at Γ and transverse, with each degenerate set given once. Stability away from Γ wasn't calculated.", "The remaining notes are on the crystal's structure and ground state.", "The gap in r²SCAN+rVV10 is typically 20 to 30% too narrow, by our tests."], "caution": "Some of these results are doubtful; see the notes after them.", "values": {"static_permittivity": 15.8, "electronic_permittivity": 6.03, "ionic_permittivity": 9.74, "refractive_index": 2.46, "principal_refractive_indices": [2.381, 2.493, 2.493], "birefringence": 0.112, "reflectance_below_the_gap": 0.178, "electronic_polarisability_Å3_per_formula_unit": 5.93, "static_permittivity_tensor": [[19.4, 0, 0], [0, 19.4, 0], [0, 0, 8.5]], "electronic_permittivity_tensor": [[6.22, 0, 0], [0, 6.22, 0], [0, 0, 5.67]], "born_charges_e": [{"site": "Pb", "mean": 2.91, "tensor": [[3.2, 0, 0], [0, 3.2, 0], [0, 0, 2.33]]}, {"site": "O", "mean": -2.91, "tensor": [[-3.2, 0, 0], [0, -3.2, 0], [0, 0, -2.33]]}], "infrared_active_frequencies_cm-1": [254, 401], "permittivity_that_each_adds": [8.8, 0.94], "other_optical_frequencies_cm-1": [86, 152, 351, 421], "highest_polar_longitudinal_frequency_cm-1": 491}, "measured": ["The measured refractive index is 2.535, for light of 671 nm polarised along c (quoted by Fleischer et al., U.S. Geological Survey Bulletin 1627, 1984).", "The measured refractive index is 2.665, for light of 671 nm polarised in the basal plane (quoted by Fleischer et al., U.S. Geological Survey Bulletin 1627, 1984).", "An index that is measured with visible or near-infrared light lies above its long-wavelength limit, and the more so the nearer the light is to the gap.", "Measured: refractive index 2.665 (litharge).", "Measured: size of the birefringence 0.13 (litharge, at 671 nm, ordinary minus extraordinary index, Li light).", "Measured: static permittivity 25.9 (tetragonal).", "Measured: static permittivity 25.9 (tetragonal, 298 K)."], "structure": {"origin_choice": 2, "cell": {"a": 3.978, "c": 5.012}, "sites": [["Pb", "2c", 0.25, 0.25, 0.2363], ["O", "2a", 0.75, 0.25, 0]], "relaxed_in": "r²SCAN+rVV10", "starting_structure": "a measured one from the Crystallography Open Database"}, "ground_state": {"method": "r²SCAN+rVV10", "program": "dft", "energy_above_hull_meV_per_atom": 0, "magnetic_order": "none"}, "notes_on_the_results": {"notes": ["Of the 9.74 that the ions add to the mean permittivity, 8.80 comes from the vibration at 254 cm⁻¹ (kinetic energy 93% O) and 0.94 from that at 401 cm⁻¹ (93% O). The polar vibrations' mean frequency, weighted by what each adds and taken over inverse squares, is 262 cm⁻¹.", "The lowest optical vibration's kinetic energy is 100% Pb, and the highest one's 100% O.", "With so narrow a gap the electronic permittivity can be far off.", "The structure's symmetry forbids piezoelectricity."]}, "run_times": {"this_property": ["r²SCAN+rVV10 finite-difference Γ-point phonons with their ground state (4 atoms, 192 k-points): 45 s on 4 vCPUs (Intel Xeon).", "r²SCAN DFPT permittivity and Born charges with their ground state (4 atoms, 192 k-points, 384-point k-mesh for the field's response in a reduced basis): 35 s on 4 vCPUs (AMD EPYC).", "Together these used 5.3 vCPU-minutes."]}}